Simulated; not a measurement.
{"formula": "La2TeI2", "space_group": "R-3m", "property": "Raman spectrum", "method": {"name": "harmonic modes at Γ, from force constants by displacements in r²SCAN+rVV10", "program": "The DFT code, with our own scripts for the modes and their symmetries", "known_error": "In our tests on 8 metals, half of 23 measured Raman lines were met within 2.1%, but three were 13 to 15% off."}, "notes": ["Only a few kinds of bond are examined in naming a mode's motion, so it may also stretch others.", "The lines' areas aren't calculated.", "The k-points can move a metal's low modes far: in our tests a denser mesh raised one by half in one metal, and made a large imaginary one real in another.", "The values leave out spin–orbit coupling."], "caution": "Some of these results are doubtful; see the notes after them.", "values": {"lines_allowed_by_symmetry": 4, "strongest_line_cm-1": null, "strongest_line_percent_of_area": null, "strongest_line_efficiency_1e-9_per_cm_per_sr": null, "total_efficiency_1e-9_per_cm_per_sr": null, "lines": [{"frequency_cm-1": 55, "symmetry": "Eg", "kinetic_energy_and_motion": "I 78%, La 22%"}, {"frequency_cm-1": 72, "symmetry": "A1g", "kinetic_energy_and_motion": "I 71%, La 29%"}, {"frequency_cm-1": 109, "symmetry": "Eg", "kinetic_energy_and_motion": "La 78%, I 22%; stretches La–I"}, {"frequency_cm-1": 148, "symmetry": "A1g", "kinetic_energy_and_motion": "La 71%, I 29%; stretches La–I"}], "optical_modes_by_where_symmetry_allows_them": {"Raman": "2A1g + 2Eg", "infrared": "2A2u + 2Eu"}}, "structure": {"cell": {"a": 4.517, "c": 32.745}, "sites": [["La", "6c", 0, 0, 0.3876], ["Te", "3a", 0, 0, 0], ["I", "6c", 0, 0, 0.2172]], "relaxed_in": "r²SCAN+rVV10", "starting_structure": "a calculated one from the Materials Project"}, "ground_state": {"method": "r²SCAN+rVV10", "program": "dft", "energy_above_hull_meV_per_atom": 0, "magnetic_order": "none"}, "notes_on_the_results": {"notes": ["In r²SCAN+rVV10 the crystal has no gap, so any laser would be in resonance.", "A separate calculation of its harmonic spectrum, by frozen waves, found no imaginary mode at its own wavevectors."]}, "run_times": {"this_property": ["r²SCAN+rVV10 finite-difference Γ-point phonons with their ground state (5 atoms, 578 k-points): 2.1 min on 16 vCPUs (Intel Xeon)."]}}